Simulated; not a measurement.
{"formula": "K8Pd3H8", "space_group": "C2/m", "property": "Bader charges", "method": {"name": "r²SCAN, with Bader's analysis of the density", "program": "our DFT code", "known_error": "In our tests on over 100 crystals, our DFT code's and VASP's mean charges of an element differed by 0.01 e in the median, and by about 0.3 e at most, in perchlorates, where our DFT code's match a calculation with all the electrons."}, "notes": ["Sites are numbered by element in the order of the structure's list, and are given only where an element's atoms differ by 0.05 e or more.", "A Bader charge is not an oxidation state: in a salt it's usually smaller, and in an alloy it also counts how the atoms share the space.", "Our own script averages the atoms' charges, and gives any maximum of the density on a bond between two like atoms of a non-metal or metalloid to those atoms."], "structure": {"cell": {"a": 20.379, "b": 5.431, "c": 7.99, "beta": 109.59}, "sites": [["K", "4i", 0.1109, 0, 0.4321], ["K", "4i", 0.1677, 0, 0.9479], ["K", "4i", 0.2895, 0, 0.7056], ["K", "4i", 0.4734, 0, 0.2254], ["Pd", "2a", 0, 0, 0], ["Pd", "4i", 0.3208, 0, 0.3116], ["H", "4i", 0.0202, 0, 0.8133], ["H", "4i", 0.2345, 0, 0.3215], ["H", "4i", 0.3221, 0, 0.0942], ["H", "4i", 0.3878, 0, 0.5138]], "relaxed_in": "r²SCAN", "starting_structure": "a calculated one from the Alexandria database"}, "values": {"mean_charges_e": {"K": 0.76, "Pd": -0.61, "H": -0.53}, "charges_of_unlike_sites_e": {"Pd1": -0.66, "Pd2": -0.58, "H1": -0.48, "H2": -0.56, "H3": -0.54, "H4": -0.55}, "mean_basin_volumes_Å3": {"K": 24.1, "Pd": 37.0, "H": 13.8}}, "ground_state": {"method": "r²SCAN", "program": "our DFT code", "energy_above_hull_meV_per_atom": 36, "magnetic_order": "none"}, "notes_on_the_results": {"notes": ["The remaining notes are on the crystal's structure and ground state.", "At its size, the gap in r²SCAN is typically 20 to 40% too narrow, by our tests, and can be under half the real one."]}, "run_times": {"this_property": ["Our DFT code, r²SCAN single point with Bader charges (19 atoms, 96 k-points): 16 s on 16 vCPUs (Intel Xeon)."]}}